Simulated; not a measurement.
{"title": "Selective deposition: H₂ [hydrogen] on what Mo(NMe₂)₄ [tetrakis(dimethylamido)molybdenum] leaves on amorphous TiO₂ with 4.1 OH per nm²", "notation": "A star marks what is bound to the surface. NMe₂ is dimethylamido. Where an atom is called the face's, it may be the fragment's.", "series": [{"series": "Selective deposition: H₂ [hydrogen] on what Mo(NMe₂)₄ [tetrakis(dimethylamido)molybdenum] leaves on each surface", "what_changes": "the surface"}, {"series": "Selective deposition: H₂ [hydrogen] on what each precursor leaves on amorphous TiO₂ with 4.1 OH per nm²", "what_changes": "the precursor"}, {"series": "Selective deposition: each co-reactant on what Mo(NMe₂)₄ [tetrakis(dimethylamido)molybdenum] leaves on amorphous TiO₂ with 4.1 OH per nm²", "what_changes": "the co-reactant"}], "method": {"slab": "The slab is a free film of fixed area, which a learned potential quenched from the melt and r²SCAN+rVV10 relaxed. Its lower part is held, and its back is bare. r²SCAN+rVV10 chose the places of three split water molecules on top, and found none of the potential's annealed forms lower. It carries the product of the fastest first reaction that was found, O–H* + Mo(NMe₂)₄ → O–Mo(NMe₂)₃* + HNMe₂. For this record DFT relaxed all but the 47 held atoms of the slab's 144 (MoTi₃₆C₆H₂₃N₃O₇₅), in a periodic cell of 13.00 by 13.00 Å at 120° (1.46 nm²) that is 30 Å high.", "dft": "Plane-wave PAW DFT, with a cutoff of 540 eV (around which the plane waves fade out), the Γ point alone, Gaussian smearing of 0.01 eV and a dipole correction. Each gas is one molecule in a box, at the same cutoff. Structures were converged on r²SCAN+rVV10's own forces, to 0.03 eV/Å unless a doubt says otherwise, by our optimiser, in which a learned potential only chooses the next point. Each energy is then a single point with a search for lower electronic states, magnetic ones included. The values in HSE06-D3(BJ), optB88-vdW and rev-vdW-DF2 are such single points on r²SCAN+rVV10's structures, and not those methods' own minima or saddles. ωB97M-V was run only where r²SCAN+rVV10 gives the slab a gap of over 1.2 eV in all the states concerned.", "search_for_poses": "The bound state is the lowest unreacted one that the searches for reactions met, so only places near the reacting sites were tried.", "search_for_reactions": "The sorts of reaction were chosen by rule, from the molecule's groups and the face's sites. Each was searched with the potential PET-MAD (PET-MAD-S 1.6, learned from r²SCAN without spin), with D3(BJ) added, from many docked starts at a few sites of each kind, by climbing from half-made bonds and by driving them. A second search with a learned potential proposed further paths. DFT followed the likeliest paths of the likeliest sorts, going by their tops and by how firmly their products are held. A product is its own path's, and a lower one may lie at another site. A saddle has a negative curvature in DFT, and was followed down on both sides. No barrier was searched for between the gas, the bound state and a path's own start. A lower path, or another reaction altogether, may exist.", "warnings": "The optimiser's points go through the program's interface for dynamics, which can warn of a trajectory's energy whenever the search jumps to an unrelated structure. A real change of electronic state at a given structure shows against its single point, and is then listed as a doubt.", "states": "All of these are r²SCAN+rVV10's, unless a key names another method. An atom's number is its place in the cell, and a bonded neighbour is any atom within about 1.3 times the sum of the covalent radii, which at a saddle can be a mere contact. Energies count from the surface before the step, with any arriving gas far away. An imaginary wavenumber is from DFT's curvature along a direction that the optimiser's model gave, so its size is a lower limit. A slab's gap and edges are those of the whole thin slab at its k-points, surface states and underside included, so they aren't the material's own. Where a molecule has no bound empty level, its LUMO is a state of its box. The dipole is the whole cell's, and is positive where its positive end is on top. Lists of vibrations hold the other atoms still, and so can give a smaller imaginary one. Positions are those of the molecule and the atoms that hold it, with the vacuum along +z."}, "known_errors": ["This method's transition states missed our check against measurements: r²SCAN+rVV10 put 18 of 19, mostly of small molecules on silicon and metals, lower against the gas than experiments do, and was off by 0.38 eV on average (76% of their mean size, or 3.7 decades in a rate at 250 °C), and rev-vdW-DF2 by 0.30 eV (59%). A second check judged r²SCAN+rVV10's mean errors by pass marks that we fixed beforehand. Its measurements are mostly of small molecules, and its desorptions mostly of weakly bound ones, near 200 K. The 55 free-energy barriers to desorption from metals were 22% off, mostly too high, which passes, but is no better than guessing one value for all (rev-vdW-DF2 was 30% off, mostly too low, and misses). Without Au and Ag r²SCAN+rVV10's error is 32%, which would miss. The 31 on bare oxides and graphite were 18% off, which passes (rev-vdW-DF2 was 29% off, and misses). The 20 prefactors of desorption were 1.5 decades off, mostly too high, which only just passes, but is no better than guessing one value for all. The 16 free-energy barriers to a first reaction on metals were 26% off, mostly too low, which misses (rev-vdW-DF2 was 26% off, mostly too low, and misses). The 14 free-energy barriers to a layer's decomposition on metals were 51% off, mostly too high, which misses, and is no better than guessing one value for all (rev-vdW-DF2 was 50% off, and misses). The worst was four times too high, in a perfect layer that left its fragments no free site, and 3 more layers gave no value. The 10 chances that a precursor reacts at a collision were 4.2 decades off, too high in 8, which misses, and is no better than guessing one value for all (rev-vdW-DF2 was 4.0 decades off, too high in 8, and misses). About half of those references are our estimates from the dose that saturates a face, whereas the calculation is for its best site. The 12 chances that H₂ or CH₄ reacts at a collision with a metal were 1.6 decades off, too high in 12, which passes (rev-vdW-DF2 was 1.0 decades off, too high in 10, and passes). The 43 full layers' densities were 27% off, which misses. On metals the outcome was right for 42 of 43 molecules that react on heating, and 18 of 27 that leave whole, which misses. Another 5 of its slowest cases hadn't ended. No rate was checked for a precursor of Mo, Ru or Hf, on a native oxide, or for any precursor on a layer.", "In r²SCAN+rVV10, 39 bound states moved by 0.02 eV on average (1% of the binding), and by 0.2 eV at most. The tops of 34 fastest reactions moved by 0.11 eV (11% of the barrier): four were lower by 0.1 to 0.5 eV, and three were higher, the worst by 0.8 and 1.2 eV. Once a slower reaction's top fell by 0.5 eV, which made it the fastest. Both searches share their potentials and their rules for sites, so they can miss the same path.", "Outside the rates, energies are electronic ones, extrapolated to no smearing, with no zero-point, thermal or entropy terms and no spin–orbit coupling. They hold for this slab and coverage, and the slab's size wasn't varied for this case.", "The face is one ideal slab, without steps, defects or impurities other than any that its description names, and it carries one such molecule in each cell.", "These are calculated steps on ideal slabs, and no forecast of whether or where a film grows, even where the methods agree. A rule that we built on such steps called 22 of 50 published cases of selective deposition rightly (44%), where always saying “no selectivity” gets 25."], "doubts": ["The fragment is taken as given. By r²SCAN+rVV10 at 250 °C and 10 Pa it forms at 10^4.1 s⁻¹ for each site. That first reaction has doubts of its own.", "Some of these results are doubtful; see the notes after them."], "binding": {"value": {"quantity": "adsorption energy, which is negative where it binds. With its sign turned it's the barrier to desorption, if none lies in the way of adsorption", "eV": {"r²SCAN+rVV10": -0.05, "HSE06-D3(BJ)": -0.07, "optB88-vdW": -0.07, "rev-vdW-DF2": -0.05}, "agreement": "The slab's 4 methods with dispersion agree on the sign, and span 0.02 eV, about a value near zero."}, "held_by": "no bond or hydrogen bond, going by distances", "shortest_distances_Å": {"its H to the face's N": 2.78}, "states": {"the surface alone": {"bonded_neighbours_Å": {"C136": "H140 1.09, H139 1.10, H141 1.10, N137 1.45", "N137": "C136 1.45, C138 1.46, Mo117 1.95"}, "bader_charges_e": {"C136": 0.38, "N137": -1.14}, "gap_eV": {"r²SCAN+rVV10": 0.67, "HSE06-D3(BJ)": 1.65}, "band_edges_from_the_vacuum_eV": {"r²SCAN+rVV10": {"highest_filled": -3.99, "lowest_empty": -3.32}, "HSE06-D3(BJ)": {"highest_filled": -4.6, "lowest_empty": -2.95}}, "dipole_e_Å": 1.33}, "the free molecule": {"bonded_neighbours_Å": {"H145": "H146 0.74", "H146": "H145 0.74"}, "bader_charges_e": {"H145": 0.0, "H146": 0.0}, "homo_lumo_gap_eV": {"r²SCAN+rVV10": 10.91, "HSE06-D3(BJ)": 11.49}}, "the bound molecule": {"bonded_neighbours_Å": {"C136": "H140 1.09, H141 1.10, H139 1.10, N137 1.45", "N137": "C136 1.45, C138 1.46, Mo117 1.95", "H145": "H146 0.74", "H146": "H145 0.74"}, "bader_charges_e": {"C136": 0.38, "N137": -1.15, "H145": -0.01, "H146": 0.01, "sum over the atoms from the gas": 0.0}, "gap_eV": {"r²SCAN+rVV10": 0.69, "HSE06-D3(BJ)": 1.67}, "dipole_e_Å": 1.32}}, "vibrations": {"method": "r²SCAN+rVV10, harmonic, with imaginary wavenumbers written as negative", "moving_atoms": "H2", "zero_point_energy_less_the_reactants_eV": 0.04, "wavenumbers_per_cm": [4377, 242, 222, 136, 100, 78]}, "positions_Å": "Mo117 -1.21 7.82 17.63; C136 -3.81 6.15 17.84; N137 -2.90 7.16 18.35; C138 -3.61 8.07 19.25; H139 -4.27 5.62 18.68; H140 -3.27 5.41 17.25; H141 -4.61 6.58 17.24; H145 -1.71 4.37 20.11; H146 -1.93 4.91 19.65"}, "reactions": [{"sort": "transfer of its hydrogen to the fragment's NMe₂", "equation": "Mo(NMe₂)₃* + H₂ → MoH(NMe₂)₂* + HNMe₂", "reacting_bonds": {"where_the_path's_search_began": "at the grafted Mo, with the molecule's hydrogen going straight to the NMe₂", "bonds_to_form": ["H146–N137", "Mo117–H145"], "bonds_to_break": ["H145–H146"], "bonds_free_to_break_or_stay": ["Mo117–N137"]}, "outcome": "One saddle was found on the path. The product has a lower form, which a learned potential found and DFT relaxed, and the way to it wasn't calculated.", "doubts": ["Some of these results are doubtful; see the notes after them."], "values": [{"quantity": "barrier, from the bound molecule to the highest saddle", "eV": {"r²SCAN+rVV10": 0.73, "HSE06-D3(BJ)": 0.7, "optB88-vdW": 0.88, "rev-vdW-DF2": 0.8}, "agreement": "The slab's 4 methods with dispersion span 0.18 eV, or 25% of r²SCAN+rVV10's value."}, {"quantity": "energy of the highest saddle, from the reactants apart", "eV": {"r²SCAN+rVV10": 0.68, "HSE06-D3(BJ)": 0.62, "optB88-vdW": 0.81, "rev-vdW-DF2": 0.74}, "agreement": "The slab's 4 methods with dispersion agree on the sign, and span 0.19 eV, or 28% of r²SCAN+rVV10's value."}, {"quantity": "reaction energy with all the products on the surface, from the reactants apart", "eV": {"r²SCAN+rVV10": -0.1, "HSE06-D3(BJ)": -0.21, "optB88-vdW": 0.03, "rev-vdW-DF2": 0.02}, "agreement": "The slab's 4 methods with dispersion lie on both sides of zero, and span 0.24 eV, about a value near zero."}, {"quantity": "reaction energy with the by-product in the gas, from the reactants apart", "eV": {"r²SCAN+rVV10": 1.62, "HSE06-D3(BJ)": 1.4, "optB88-vdW": 1.73, "rev-vdW-DF2": 1.58}, "agreement": "The slab's 4 methods with dispersion agree on the sign, and span 0.33 eV, or 20% of r²SCAN+rVV10's value."}, {"quantity": "the same, with the product in its settled form", "eV": {"r²SCAN+rVV10": 0.98, "HSE06-D3(BJ)": 0.73, "optB88-vdW": 1.08, "rev-vdW-DF2": 0.99}, "agreement": "The slab's 4 methods with dispersion agree on the sign, and span 0.35 eV, or 36% of r²SCAN+rVV10's value."}, {"quantity": "desorption energy of the by-product, which includes the surface's relaxation afterwards, with no barrier searched for", "eV": {"r²SCAN+rVV10": 1.71, "HSE06-D3(BJ)": 1.61, "optB88-vdW": 1.7, "rev-vdW-DF2": 1.57}, "agreement": "The slab's 4 methods with dispersion agree on the sign, and span 0.14 eV, or 8% of r²SCAN+rVV10's value."}], "notes": ["HSE06-D3(BJ)'s values are less sure, since the program warned of the surface after the step and the settled product (unconfirmed state, dispersion reference change)."], "states": [{"state": "the path's start", "is": "a minimum", "energy_eV": -0.05, "lengths_Å": {"H146–N137": 2.78, "Mo117–H145": 4.28, "H145–H146": 0.74, "Mo117–N137": 1.95}, "bonded_neighbours_Å": {"Mo117": "O115 1.86, O71 2.22, N119 1.93, N137 1.95, N128 2.07", "N137": "C136 1.45, C138 1.46, Mo117 1.95", "H145": "H146 0.74", "H146": "H145 0.74"}, "bader_charges_e": {"Mo117": 2.07, "N137": -1.15, "H145": -0.01, "H146": 0.01, "sum over the atoms from the gas": 0.0}, "gap_eV": {"r²SCAN+rVV10": 0.69, "HSE06-D3(BJ)": 1.67}, "dipole_e_Å": 1.32}, {"state": "the saddle", "is": "a saddle", "energy_eV": 0.68, "lengths_Å": {"H146–N137": 1.32, "Mo117–H145": 1.88, "H145–H146": 1.06, "Mo117–N137": 2.07}, "angles_deg": {"H145–H146–N137": 150, "Mo117–N137–H146": 64, "H146–H145–Mo117": 75, "N137–Mo117–H145": 71}, "imaginary_wavenumber_per_cm": 1146, "bonded_neighbours_Å": {"Mo117": "H145 1.88, H146 1.90, O115 1.93, O71 2.18, N119 1.95, N137 2.07, N128 2.09", "N137": "H146 1.32, C136 1.46, C138 1.46, Mo117 2.07", "H145": "Mo117 1.88", "H146": "N137 1.32, Mo117 1.90"}, "bader_charges_e": {"Mo117": 2.0, "N137": -1.14, "H145": -0.33, "H146": 0.28}, "gap_eV": {"r²SCAN+rVV10": 0.79, "HSE06-D3(BJ)": 1.79}, "dipole_e_Å": 1.33}, {"state": "the path's end", "is": "a minimum", "energy_eV": -0.1, "lengths_Å": {"H146–N137": 1.02, "Mo117–H145": 1.73, "H145–H146": 2.57, "Mo117–N137": 2.2}, "bonded_neighbours_Å": {"Mo117": "H145 1.73, N119 1.96, N128 2.08, N137 2.20, O115 1.99, O71 2.09", "N137": "H146 1.02, C136 1.48, C138 1.48, Mo117 2.20", "H145": "Mo117 1.73", "H146": "N137 1.02"}, "bader_charges_e": {"Mo117": 1.96, "N137": -1.09, "H145": -0.37, "H146": 0.38}, "gap_eV": {"r²SCAN+rVV10": 0.64, "HSE06-D3(BJ)": 1.58}, "dipole_e_Å": 1.36}, {"state": "the surface after the step", "is": "a minimum", "lengths_Å": {"Mo117–H145": 1.71}, "bonded_neighbours_Å": {"Mo117": "H145 1.71, H121 2.06, N119 1.92, N128 2.13, O115 1.97, O71 1.97, C118 2.43", "H145": "Mo117 1.71"}, "bader_charges_e": {"Mo117": 1.9, "H145": -0.35}, "gap_eV": {"r²SCAN+rVV10": 0.67, "HSE06-D3(BJ)": 1.61}, "band_edges_from_the_vacuum_eV": {"r²SCAN+rVV10": {"highest_filled": -4.66, "lowest_empty": -3.99}, "HSE06-D3(BJ)": {"highest_filled": -5.23, "lowest_empty": -3.62}}, "dipole_e_Å": 0.8, "other_bonds_since_the_reactants": "Mo117–C118 and Mo117–H121 formed"}, {"state": "the leaving gas", "is": "a molecule of C₂H₇N", "lengths_Å": {"H146–N137": 1.01}, "bonded_neighbours_Å": {"N137": "H146 1.01, C138 1.45, C136 1.45", "H146": "N137 1.01"}, "bader_charges_e": {"N137": -1.03, "H146": 0.34}, "homo_lumo_gap_eV": {"r²SCAN+rVV10": 5.15, "HSE06-D3(BJ)": 5.6}}, {"state": "the settled product", "bonded_neighbours_Å": {"Mo117": "H145 1.71, O115 1.79, O71 1.96, N119 1.94, N128 2.25", "H145": "Mo117 1.71"}, "bader_charges_e": {"Mo117": 2.0, "H145": -0.35}, "gap_eV": {"r²SCAN+rVV10": 0.69, "HSE06-D3(BJ)": 1.65}, "dipole_e_Å": 0.66}], "vibrations_at_its_top": {"method": "r²SCAN+rVV10, harmonic, with imaginary wavenumbers written as negative", "moving_atoms": "C2H8N", "zero_point_energy_less_the_reactants_eV": 0.14, "wavenumbers_per_cm": [3142, 3132, 3068, 3050, 2987, 2977, 1879, 1649, 1502, 1486, 1482, 1472, 1450, 1426, 1306, 1258, 1157, 1141, 1091, 1054, 1027, 923, 733, 516, 355, 297, 254, 241, 199, 139, 98, 68, -1147]}, "positions_Å": {"the saddle": "O71 -1.93 6.92 15.76; O115 -0.87 9.37 16.69; Mo117 -1.34 7.77 17.68; N119 -0.65 8.73 19.23; N128 0.37 6.81 16.95; C136 -4.14 6.27 17.77; N137 -3.25 7.29 18.31; C138 -3.91 8.09 19.34; H139 -4.66 5.75 18.58; H140 -3.57 5.53 17.21; H141 -4.88 6.73 17.11; H142 -3.25 8.86 19.72; H143 -4.27 7.47 20.16; H144 -4.78 8.58 18.88; H145 -1.23 6.34 18.89; H146 -2.25 6.59 18.85", "the surface after the step": "O71 -1.85 6.79 15.60; O115 -1.06 9.22 16.77; Mo117 -1.71 7.49 17.43; C118 -3.97 7.55 18.33; N119 -2.99 8.61 18.33; H121 -3.58 6.66 17.72; N128 0.37 7.13 17.15; H145 -1.28 6.56 18.81"}, "notes_on_the_results": {"doubts": ["Its rate has the by-product leave before the product takes its settled form. If the two go together, the reaction may last more readily than its rate says, by up to 4.1 decades in r²SCAN+rVV10 at 250 °C.", "Off the path, the search met a minimum at -0.23 eV in r²SCAN+rVV10, in which the gas has already reacted (H145–H146 parted). So there may be an easier way, and no value counts from it.", "The program warned of the electronic state or energy of the surface after the step (unconfirmed nonmagnetic state)."]}}], "rates": {"about": "Rates are by transition-state theory, from each named method's energies on r²SCAN+rVV10's structures, with a value for each temperature. The spread is the range of the methods' logarithms. rev-vdW-DF2 and optB88-vdW are close kin, so their agreement shows little. Gases are ideal, with their translation, rigid rotation, symmetry number and spin. Calculated vibrations are r²SCAN+rVV10's harmonic ones, of the whole molecule and of the surface's light atoms that it engages. A small imaginary one counts as real, and any under 50 cm⁻¹ is raised to that. Every site is taken to cover 0.2 nm², to match the calculated one, to ignore its neighbours and to trap each molecule that strikes it while it's empty. Desorption follows from that by detailed balance. “At once” marks a constant over kT/h, about 10¹³ s⁻¹, where this theory fails and no spread is given. A reaction's rate is how fast an unreacted site is converted for good, if that were its only reaction. A product can fall back until its by-product leaves, or until a further step uses it up, which is assumed to take a second. Only the time that a site spends unreacted is counted, so a rate can exceed that step's. The rate includes the wait for a molecule, so it can't exceed the collisions, and methods that all reach that limit may still differ on the barrier. Tunnelling, other conformers and a weakly bound molecule's free gliding are left out, so the spread isn't the whole error. These are single steps on an ideal face, and not rates of growth.", "celsius": [150, 250, 350, 450], "gas_pressure_Pa": 10, "log10_collisions_with_a_site_per_second": [5.3, 5.2, 5.2, 5.1], "the_whole_molecule": {"vibrations": "calculated", "entropy_of_adsorption_J_per_mol_K_at_250_C_and_1_bar": -66, "desorption": {"log10_prefactor_per_second_at_250_C": 12.4, "log10_rate_constant_per_second": {"r²SCAN+rVV10": [12.8, 12.8, 12.7, 12.6], "rev-vdW-DF2": [12.8, 12.8, 12.7, 12.6], "optB88-vdW": [12.6, 12.6, 12.5, 12.5], "HSE06-D3(BJ)": [12.6, 12.6, 12.6, 12.5], "spread": [0.2, 0.2, 0.2, 0.1]}}, "log10_share_of_sites_taken_if_it_did_not_react": {"r²SCAN+rVV10": [-7.6, -7.6, -7.5, -7.5], "rev-vdW-DF2": [-7.6, -7.6, -7.5, -7.5], "optB88-vdW": [-7.4, -7.4, -7.4, -7.4], "HSE06-D3(BJ)": [-7.4, -7.4, -7.4, -7.4], "spread": [0.2, 0.2, 0.1, 0.1]}}, "reactions": [{"equation": "Mo(NMe₂)₃* + H₂ → MoH(NMe₂)₂* + HNMe₂", "note": "By r²SCAN+rVV10 at 150 °C its product mostly falls back, so its rate rests on the assumed further step, and would be higher if that is quicker.", "vibrations": "calculated", "over_its_transition_state_from_the_bound_molecule": {"log10_prefactor_per_second_at_250_C": 9.6, "arrhenius_activation_energy_eV_at_250_C": {"r²SCAN+rVV10": 0.73, "rev-vdW-DF2": 0.79, "optB88-vdW": 0.87, "HSE06-D3(BJ)": 0.69}, "log10_rate_constant_per_second": {"r²SCAN+rVV10": [0.9, 2.6, 3.7, 4.5], "rev-vdW-DF2": [0.2, 2.0, 3.2, 4.1], "optB88-vdW": [-0.8, 1.2, 2.6, 3.5], "HSE06-D3(BJ)": [1.4, 3.0, 4.0, 4.8], "spread": [2.2, 1.8, 1.4, 1.3]}}, "log10_reverse_rate_constant_per_second": {"r²SCAN+rVV10": [5.3, 6.8, 7.8, 8.5], "rev-vdW-DF2": [6.0, 7.3, 8.2, 8.8], "optB88-vdW": [5.4, 6.8, 7.8, 8.5], "HSE06-D3(BJ)": [4.7, 6.2, 7.3, 8.1], "spread": [1.3, 1.1, 0.9, 0.7]}, "desorption_of_its_by_product": {"log10_prefactor_per_second_at_250_C": 17.4, "arrhenius_activation_energy_eV_at_250_C": {"r²SCAN+rVV10": 1.52, "rev-vdW-DF2": 1.38, "optB88-vdW": 1.51, "HSE06-D3(BJ)": 1.42}, "log10_rate_constant_per_second": {"r²SCAN+rVV10": [-0.8, 2.7, 5.0, 6.7], "rev-vdW-DF2": [1.0, 4.1, 6.2, 7.7], "optB88-vdW": [-0.6, 2.8, 5.1, 6.8], "HSE06-D3(BJ)": [0.5, 3.7, 5.9, 7.4], "spread": [1.8, 1.4, 1.2, 1.0]}}, "log10_rate_of_first_reaching_its_product_per_site_per_second": {"r²SCAN+rVV10": [-6.6, -4.9, -3.8, -3.0], "rev-vdW-DF2": [-7.4, -5.5, -4.3, -3.4], "optB88-vdW": [-8.2, -6.2, -4.8, -3.9], "HSE06-D3(BJ)": [-6.0, -4.4, -3.3, -2.6], "spread": [2.2, 1.8, 1.5, 1.3]}, "log10_rate_per_site_per_second": {"r²SCAN+rVV10": [-11.9, -9.0, -6.5, -4.7], "rev-vdW-DF2": [-12.3, -8.7, -6.3, -4.5], "optB88-vdW": [-13.4, -10.2, -7.5, -5.6], "HSE06-D3(BJ)": [-10.0, -6.9, -4.8, -3.3], "spread": [3.4, 3.3, 2.7, 2.3]}}]}, "notes_on_the_results": {"doubts": ["This is one patch of 1.5 nm² of one glass, whose sites differ from each other and from other patches'. It has a hollow about 5 Å deep. In r²SCAN+rVV10 its three water molecules gain 1.35, 1.05 and 0.44 eV in turn, so the last is too weakly bound to stay even in moist air, and the second would probably desorb in a hot, dry reactor.", "D3's coefficients for Mo switch near these structures, by a step of about 0.11 eV for each such atom, so HSE06-D3(BJ)'s values are less sure."]}, "run_times": ["r²SCAN+rVV10 relaxation, with the learned potential PET-MAD choosing the steps, 8 runs (136 to 146 atoms): 175 to 513 s each on 16 vCPUs (AMD EPYC, Intel Xeon).", "r²SCAN+rVV10 single point, with a search for lower electronic states, 14 runs (136 to 146 atoms): 260 to 1,837 s each on 16 vCPUs (AMD EPYC, Intel Xeon).", "r²SCAN+rVV10 relaxation of a molecule in the DFT code, with the learned potential PET-MAD choosing the steps, 3 runs (2 to 10 atoms): 13 to 84 s each on 8 vCPUs (AMD EPYC, Intel Xeon).", "r²SCAN+rVV10 single point of a molecule in the DFT code, with a search for lower electronic states, 3 runs (2 to 10 atoms): 18 to 81 s each on 8 vCPUs (AMD EPYC, Intel Xeon).", "search for the step's paths with the learned potential PET-MAD and D3(BJ) (146 atoms): 4,571 s on 16 vCPUs (AMD EPYC).", "first guesses at the step's saddles with the learned potential PET-MAD and D3(BJ) (146 atoms): 573 s on 16 vCPUs (AMD EPYC).", "searches for saddles and their ends with a learned potential, and not DFT, 3 runs (146 atoms): 5 to 56 s each on one shared H100.", "turning groups about their bonds, with no energies: 5 s on 4 vCPUs (AMD EPYC).", "checks of the proposed structures with the learned potential PET-MAD and D3(BJ) (146 atoms): 813 s on 8 vCPUs (AMD EPYC).", "r²SCAN+rVV10 search for saddles and their ends in the DFT code, with the learned potential PET-MAD choosing the steps, 2 runs (146 atoms): 513 to 2,054 s each on 32 vCPUs (AMD EPYC).", "anneals by molecular dynamics, and relaxations with a learned potential, and not DFT, 2 runs (136 atoms): 44 to 59 s each on one shared H100.", "rev-vdW-DF2 single point, with a search for lower electronic states, 4 runs (136 to 146 atoms): 103 to 333 s each on 16 vCPUs (AMD EPYC, Intel Xeon).", "optB88-vdW single point, with a search for lower electronic states, 4 runs (136 to 146 atoms): 159 to 398 s each on 16 vCPUs (AMD EPYC, Intel Xeon).", "HSE06-D3(BJ) single point, with a search for lower electronic states, 4 runs (136 to 146 atoms): 1,076 to 3,310 s each on 16 vCPUs (AMD EPYC, Intel Xeon).", "rev-vdW-DF2 single point of a molecule in the DFT code, with a search for lower electronic states, 3 runs (2 to 10 atoms): 10 to 60 s each on 8 vCPUs (AMD EPYC, Intel Xeon).", "optB88-vdW single point of a molecule in the DFT code, with a search for lower electronic states, 3 runs (2 to 10 atoms): 10 to 62 s each on 8 vCPUs (AMD EPYC, Intel Xeon).", "HSE06-D3(BJ) single point of a molecule in the DFT code, with a search for lower electronic states, 3 runs (2 to 10 atoms): 9 to 82 s each on 8 vCPUs (AMD EPYC, Intel Xeon).", "rev-vdW-DF2 single points on 4 structures in the DFT code, with a search for lower electronic states, 2 runs (146 atoms): 1,260 to 2,793 s each on 16 vCPUs (Intel Xeon).", "optB88-vdW single points on 4 structures in the DFT code, with a search for lower electronic states, 2 runs (146 atoms): 601 to 2,240 s each on 16 vCPUs (AMD EPYC, Intel Xeon).", "HSE06-D3(BJ) single points on 4 structures in the DFT code, with a search for lower electronic states, 2 runs (146 atoms): 5,006 to 6,507 s each on 16 vCPUs (AMD EPYC).", "r²SCAN+rVV10 force constants by finite differences in the DFT code, 6 runs (136 to 146 atoms): 254 to 2,272 s each on 16 vCPUs (AMD EPYC, Intel Xeon).", "r²SCAN+rVV10 force constants by finite differences in the DFT code, 2 runs (2 to 10 atoms): 25 to 477 s each on 8 vCPUs (AMD EPYC, Intel Xeon)."]}